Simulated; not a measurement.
{"formula": "BaNi4O8", "space_group": "R-3m", "property": "pair of antisites", "of": {"defect": "Ba and Ni on each other's sites", "charge": 0}, "method": {"name": "r²SCAN+U (U = 2.4 eV on Ni) supercell, relaxed in a fixed cell", "program": "dft", "known_error": "It wasn't checked against measurement; in seven tests a larger cell changed it by up to 0.34 eV, and may change it by more where the two atoms aren't neighbours or leave their sites."}, "notes": ["Those differ slightly, which adds to the error of any difference between the runs, and can by itself fail a check.", "Only the neutral defect was calculated, though in a crystal with a gap a charged one may cost less.", "An element's sites are numbered in the order in which the structure lists them.", "The remaining notes are on the crystal's structure and ground state.", "In our tests on oxides of divalent Mn or Ni, the gap in r²SCAN with a U was mostly too narrow, by up to 1.8 eV.", "r²SCAN+U can choose the wrong magnetic order, or give one to a crystal that really has none."], "values": {"energy_to_exchange_two_nearby_atoms_eV": null}, "structure": {"cell": {"a": 5.674, "c": 19.099}, "sites": [["Ba", "3a", 0, 0, 0], ["Ni", "3b", 0, 0, 0.5], ["Ni", "9d", 0.5, 0, 0.5], ["O", "6c", 0, 0, 0.2168], ["O", "18h", 0.1565, 0.8435, 0.1151]], "relaxed_in": "r²SCAN+U (U = 2.4 eV on Ni)", "starting_structure": "a calculated one from the Materials Project"}, "ground_state": {"method": "r²SCAN+U", "program": "dft", "energy_above_hull_meV_per_atom": 48, "magnetic_order": "antiferromagnetic"}, "notes_on_the_results": {"notes": ["Its energy isn't settled. The crystal itself has a lower form, into which the defect lets it relax. With both atoms back on their own sites, the supercell of 78 atoms relaxes to 5 meV per atom under the crystal, or 0.36 eV in all. There O has moved furthest, by 0.24 Å, and to within 0.1 Å the space group is P1. It changes the moments of atoms over 5.0 Å away by up to 1.0 μB, so the supercell has left the crystal's magnetic state. A pair that lies 0.29 eV above the cheapest fails a check. It changes the moments of atoms over 5.0 Å away by up to 0.9 μB, so the supercell has left the crystal's magnetic state. In a supercell of 78 atoms that repeats every 10.8 Å, the calculation gave 4.83 eV for the exchange of Ba–Ni2 (5.38 Å). The swap is set against the supercell relaxed without it, which lies 0.36 eV under the undistorted crystal. The cell's net moment changed by 2.00 μB. A lone swap's energy in this crystal may be very different, so nothing here counts as a value. A learned potential (PET-OMat) gave DFT its first guess."]}, "run_times": {"this_property": ["The learned potential PET-OMat, relaxations of a supercell with an antisite pair, 2 runs (78 atoms): 2.1 min (3 defect positions) and 3.4 min (2 defect positions) on 16 vCPUs (AMD EPYC).", "r²SCAN+U relaxation in a fixed cell, 7 runs (78 atoms, 12 k-points, spin-polarised): from 3.4 min (6 steps) to 33 min (57 steps) on 16 vCPUs (AMD EPYC), summing to 1.9 h.", "r²SCAN+U single point, 3 runs (78 atoms, spin-polarised): from 2.0 min (12 k-points) to 8.0 min (48 k-points) on 16 vCPUs (AMD EPYC), summing to 17 min.", "r²SCAN+U single point, 2 runs (26 atoms, spin-polarised): 56 s (36 k-points) and 1.9 min (144 k-points) on 4 vCPUs (Intel Xeon).", "r²SCAN+U single point, 4 runs (78 atoms, 12 k-points, spin-polarised): 8.1 to 13 min each on 16 vCPUs (AMD EPYC), summing to 41 min.", "r²SCAN+U single point (78 atoms, 48 k-points, spin-polarised): 25 min on 32 vCPUs (AMD EPYC).", "Together these used 61 vCPU-hours.", "Its runs, timed or not, include those on the perfect crystal."]}}